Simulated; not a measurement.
{"formula": "YO", "space_group": "P-3m1", "property": "band gap under pressure", "method": {"name": "r²SCAN+rVV10, from cells of slightly less and more volume with the shape and atoms relaxed, at 0 K", "program": "dft", "known_error": "In our tests of r²SCAN on nine mostly stiff crystals without moments, the gap's dE/d ln V was on average 1.0 eV from the measured one and its dE/dP 7 meV per GPa, though a soft crystal's error per GPa can be many times that."}, "notes": ["Its molecules, chains or layers are only weakly bound to one another, so the modulus, and any slope per GPa, is rough."], "caution": "The crystal's structure or ground state is in some doubt; see the notes after the results.", "structure": {"cell": {"a": 3.72, "c": 6.246}, "sites": [["Y", "2d", "1/3", "2/3", 0.2323], ["O", "2d", "1/3", "2/3", 0.859]], "relaxed_in": "r²SCAN+rVV10", "starting_structure": "a calculated one from the Alexandria database"}, "values": {"gap_slope_with_pressure_meV_per_GPa": null, "gap_slope_with_log_volume_eV": null, "least_direct_gap_slope_with_log_volume_eV": -4.37, "hydrostatic_bulk_modulus_GPa": 78.0}, "ground_state": {"method": "r²SCAN+rVV10", "program": "dft", "energy_above_hull_meV_per_atom": 78, "band_gap_eV": 0.83, "magnetic_order": "none"}, "notes_on_the_results": {"notes": ["With 2% less and more volume (steps of 0.02 in ln V), and the shape and atoms relaxed, the pressure changes by +1.62 and −1.50 GPa, which is a bulk modulus of 78.0 GPa. Each 1% of volume changes a by 0.22% and c by 0.56%.", "The r²SCAN+rVV10 gap changes by +37 meV when squeezed and by −55 meV when stretched. Those make no single slope, as the bottom of the conduction bands moves to another k-point when stretched. The squeezed side alone gives a dE/d ln V of −1.84 eV and the stretched side −2.77, and neither counts as a result.", "The least direct gap changes by +87 meV when squeezed and by −88 meV when stretched, so its dE/d ln V is −4.37 eV and its dE/dP is 56.0 meV per GPa.", "The remaining notes are on the crystal's structure and ground state.", "At its size, the gap in r²SCAN+rVV10 is typically 20 to 40% too narrow, by our tests, and can be under half the real one."]}, "run_times": {"this_property": ["r²SCAN+rVV10 relaxation in a fixed cell, 5 runs (4 atoms, 600 k-points): from 7 s (2 steps) to 13 s (4 steps) on 4 vCPUs (AMD EPYC), summing to 49 s.", "r²SCAN+rVV10 single point with band energies, 3 runs (4 atoms, 375 k-points, bands at 39 k-points): 5 s each on 4 vCPUs (AMD EPYC), summing to 15 s.", "Together these used 4.3 vCPU-minutes."]}}